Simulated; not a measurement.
{"formula": "ScHf2Co4Si4", "space_group": "Immm", "property": "magnetic moments under pressure", "method": {"name": "r²SCAN, from cells of slightly less and more volume with the shape and atoms relaxed, at 0 K", "program": "dft", "known_error": "In our tests of r²SCAN on three strongly magnetic metals, the net moment's fall with pressure was within 12% of the measured one in two of them, but three times too small in YFe₂, and in 29 crystals whose d ln m/d ln V was 1 or more, another meta-GGA found no magnetic order in half, and typically differed by a factor of two in the rest."}, "notes": ["The values leave out spin–orbit coupling.", "The remaining notes are on the crystal's structure and ground state.", "r²SCAN puts the magnetic metals Cr, Fe and Co too low in energy beside many of their compounds, so one that has been made can seem unstable, most of all where that element is among its competing phases.", "r²SCAN can give a metal moments that are too large, or that the real one lacks, and can choose the wrong order."], "caution": "The crystal's structure or ground state is in some doubt; see the notes after the results.", "values": {"log_moment_slope_with_log_volume": 4.78, "hydrostatic_bulk_modulus_GPa": 176}, "structure": {"cell": {"a": 3.776, "b": 6.427, "c": 12.529}, "sites": [["Sc", "2a", 0, 0, 0], ["Hf", "4j", 0.5, 0, 0.372], ["Co", "8l", 0, 0.3023, 0.3245], ["Si", "4h", 0, 0.1911, 0.5], ["Si", "4i", 0, 0, 0.2175]], "relaxed_in": "r²SCAN", "starting_structure": "a calculated one from the Open Quantum Materials Database"}, "ground_state": {"method": "r²SCAN", "program": "dft", "energy_above_hull_meV_per_atom": 25, "magnetic_order": "ferromagnetic", "kind_of_order_is_decided_in_this_method": false}, "notes_on_the_results": {"notes": ["With 2% less and more volume (steps of 0.02 in ln V), and the shape and atoms relaxed, in the same magnetic order, the pressure changes by +3.68 and −3.38 GPa, which is a bulk modulus of 176 GPa. Each 1% of volume changes a by 0.35%, b by 0.33% and c by 0.32%.", "The integral of the spin density's size, which is 0.24 μB per atom, changes by −9.94% when squeezed and by +9.18% when stretched, so d ln m/d ln V is 4.78. The net moment changes by −0.128 and +0.108 μB per formula unit.", "The remaining notes are on the crystal's structure and ground state.", "The magnetic order is undecided, since the lowest states are too close to rank with confidence."]}, "run_times": {"this_property": ["r²SCAN relaxation in a fixed cell, 6 runs (11 atoms, 648 k-points, spin-polarised): from 40 s to 76 s (both of those: 3 steps) on 16 vCPUs (Intel Xeon), summing to 5.5 min."]}}